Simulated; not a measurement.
{"formula": "RbCr5Se8", "space_group": "C2/m", "property": "band gap", "method": {"name": "HSE06, without phonons or spin–orbit coupling", "program": "dft", "known_error": "In our tests on 44 magnetic insulators of 3d metals, HSE06 missed the measured gap, mostly an edge of absorption, by 0.7 eV on average, and was usually too wide."}, "notes": ["The least direct gap is taken within one spin.", "HSE06's band edges were sought on its k-mesh, at points where the ground state's bands lie at or near their edges, and where its own levels pointed to a narrower gap. So a place that symmetry doesn't fix is usually taken from those bands, and is only rough.", "HSE06 can open a false gap in a magnetic chalcogenide, pnictide or intermetallic compound of V, Cr, Fe, Co or Ni that is really a metal, or make a real gap far too wide: in one of our tests three times the measured one.", "Coordinates of k are in the reciprocal axes of the conventional cell.", "The remaining notes are on the crystal's structure and ground state.", "r²SCAN can choose the wrong magnetic order, or give one to a crystal that really has none."], "caution": "The crystal's structure or ground state is in some doubt; see the notes after the results.", "structure": {"cell": {"a": 18.975, "b": 3.683, "c": 9.157, "beta": 105.06}, "sites": [["Rb", "2a", 0, 0, 0], ["Cr", "2d", 0, 0.5, 0.5], ["Cr", "4i", 0.1586, 0, 0.4777], ["Cr", "4i", 0.2046, 0, 0.8343], ["Se", "4i", 0.0758, 0, 0.6517], ["Se", "4i", 0.2614, 0, 0.3431], ["Se", "4i", 0.3291, 0, 0.0115], ["Se", "4i", 0.4143, 0, 0.6719]], "relaxed_in": "r²SCAN", "starting_structure": "a calculated one from the Materials Project"}, "values": {"band_gap_eV": 0.92, "gap_type": "indirect", "valence_top_at": "Γ", "conduction_bottom_at": "near k = (0.09, 0.38, 0.45)", "least_direct_gap_eV": 1.24, "least_direct_gap_at": "Γ"}, "ground_state": {"method": "r²SCAN", "program": "dft", "energy_above_hull_meV_per_atom": 0, "band_gap_eV": 0.49, "magnetic_order": "ferromagnetic"}, "notes_on_the_results": {"notes": ["Both edges belong to the majority spin.", "The remaining notes are on the crystal's structure and ground state.", "The gap depends on the magnetic order: on the k-points of the final runs in r²SCAN, an order with opposed spins at +2.3 meV per Cr has a gap about 0.4 eV wider than the given order's."]}, "run_times": {"this_property": ["HSE06 single point with band energies (14 atoms, 36 k-points, bands at 8 k-points, spin-polarised): 2.0 min on 16 vCPUs (AMD EPYC).", "PBEsol+U single point, 6 runs (14 atoms, 10 k-points, spin-polarised): 12 to 23 s each on 4 vCPUs (AMD EPYC), summing to 1.9 min.", "PBEsol+U search for the lowest filling of the orbitals (14 atoms, 10 k-points, spin-polarised, light settings): 2.5 min on 4 vCPUs (AMD EPYC).", "HSE06 single point with band energies (14 atoms, 36 k-points, bands at 8 k-points, spin-polarised): 9.4 min on 16 vCPUs (AMD EPYC).", "Together these used 3.3 vCPU-hours."]}}